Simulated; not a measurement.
{"formula": "Au2ZrGa", "space_group": "I4/mmm", "property": "electric field gradients and quadrupole couplings", "method": {"name": "r²SCAN", "program": "dft", "known_error": "These runs use's own PAW data, which differ from the ground state's."}, "notes": ["The gradients are for atoms at rest. Vzz is the tensor's principal value of largest size. A coupling is the size of eQVzz/h, for the isotope's tabulated quadrupole moment Q (Stone, IAEA, INDC(NDS)-0833, 2021).", "Spin–orbit coupling is left out, which can move the gradients at and beside Au. In our tests it moved some heavy elements' by next to nothing, and Bi's in Bi₂Se₃ by over half."], "caution": "Some of these results are doubtful; see the notes after them.", "values": {"sites": {"Au": {"Vzz_1e21_V_per_m2": -1.27, "asymmetry": 0.0, "Vzz_axis": "along c", "isotope": "197Au", "quadrupole_coupling_size_MHz": 16.8, "highest_NQR_line_MHz": 8.41}, "Zr": {"Vzz_1e21_V_per_m2": 3.08, "asymmetry": 0.0, "isotope": "91Zr", "quadrupole_coupling_size_MHz": 13.1, "highest_NQR_line_MHz": 3.94}, "Ga": {"Vzz_1e21_V_per_m2": 9.14, "asymmetry": 0.0, "isotope": "69Ga", "quadrupole_coupling_size_MHz": 37.8, "highest_NQR_line_MHz": 18.9}}}, "structure": {"cell": {"a": 4.3, "c": 7.859}, "sites": [["Au", "4d", 0, 0.5, 0.25], ["Zr", "2a", 0, 0, 0], ["Ga", "2b", 0, 0, 0.5]], "relaxed_in": "r²SCAN", "starting_structure": "a calculated one from the Alexandria database"}, "ground_state": {"method": "r²SCAN", "program": "dft", "energy_above_hull_meV_per_atom": 90, "magnetic_order": "none"}, "notes_on_the_results": {"notes": ["At Au, a coarser mesh of k-points changes the gradient by 7%.", "By Löwdin's projections in the DFT code, Au's d orbitals hold 9.58 electrons, and dxy + dx²−y² − (dxz + dyz)/2 − dz² is +0.06, with z along the axis of Vzz. These counts move charge from anions to cations, so they compare only between sites with like neighbours, and to about 0.03 electron. A positive imbalance makes Vzz more positive, but uneven p orbitals, which aren't counted, often outweigh it.", "The gradient at Au is less sure than the known error says. Those of linear gold(I) were 11 to 38% too small, and those of square-planar gold(III) up to 1.9 mm/s off, most of all where the measured one is near zero.", "At Zr and Ga, a coarser mesh of k-points may change the gradient by up to a quarter, or by 0.04 × 10²¹ V/m² where it is small."]}, "run_times": {"this_property": ["r²SCAN single point with electric field gradients (4 atoms, 16,000 k-points): 4.0 min on 4 vCPUs (Intel Xeon).", "r²SCAN single point with electric field gradients on a coarser k-mesh as a check (4 atoms, 5,488 k-points): 59 s on 4 vCPUs (Intel Xeon).", "r²SCAN single point (4 atoms, 3,456 k-points): 30 s on 4 vCPUs (Intel Xeon).", "Together these used 22 vCPU-minutes."]}}